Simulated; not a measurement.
{"formula": "Th(SO4)(TeO3)", "space_group": "P2_1/c", "property": "Bader charges", "method": {"name": "r²SCAN+rVV10, with Bader's analysis of the density", "program": "our DFT code", "known_error": "In our tests on over 100 crystals, our DFT code's and VASP's mean charges of an element differed by 0.01 e in the median, and by about 0.3 e at most, in perchlorates, where our DFT code's match a calculation with all the electrons."}, "notes": ["Sites are numbered by element in the order of the structure's list, and are given only where an element's atoms differ by 0.05 e or more.", "A Bader charge is not an oxidation state: in a salt it's usually smaller, and in an alloy it also counts how the atoms share the space.", "Our own script averages the atoms' charges, and gives any maximum of the density on a bond between two like atoms of a non-metal or metalloid to those atoms.", "The values leave out spin–orbit coupling.", "The remaining notes are on the crystal's structure and ground state.", "The gap in r²SCAN+rVV10 is typically 20 to 30% too narrow, by our tests."], "values": {"mean_charges_e": {"Th": 2.93, "Te": 2.46, "S": 4.07, "O": -1.35}, "charges_of_unlike_sites_e": {"O1": -1.28, "O2": -1.22, "O3": -1.26, "O4": -1.43, "O5": -1.42, "O6": -1.42, "O7": -1.42}, "mean_basin_volumes_Å3": {"Th": 16.9, "Te": 17.8, "S": 3.5, "O": 14.1}}, "structure": {"cell": {"a": 7.453, "b": 13.799, "c": 5.649, "beta": 109.7}, "sites": [["Th", "4e", 0.0887, 0.1329, 0.4186], ["Te", "4e", 0.2424, 0.6266, 0.7728], ["S", "4e", 0.391, 0.1373, 0.1073], ["O", "4e", 0.0695, 0.7197, 0.8234], ["O", "4e", 0.0882, 0.585, 0.4598], ["O", "4e", 0.1386, 0.5412, 0.956], ["O", "4e", 0.2611, 0.218, 0.1331], ["O", "4e", 0.3217, 0.0977, 0.8508], ["O", "4e", 0.3705, 0.0646, 0.2922], ["O", "4e", 0.4144, 0.6728, 0.3246]], "relaxed_in": "r²SCAN+rVV10", "starting_structure": "a measured one from the Crystallography Open Database"}, "ground_state": {"method": "r²SCAN+rVV10", "program": "our DFT code", "energy_above_hull_meV_per_atom": 0, "magnetic_order": "none"}, "run_times": {"this_property": ["Our DFT code, r²SCAN+rVV10 single point with Bader charges (40 atoms, 90 k-points): 41 s on 16 vCPUs (AMD EPYC)."]}}